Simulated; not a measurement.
{"reaction": "NCl2 → NCl + Cl", "what": "Loss of Cl from nitrogen dichloride as a radical, in the gas", "about": "Each species is calculated as one uncharged molecule in vacuum, in its lowest form found, whatever its form in a real solid, liquid or vapour. Molecules are chosen to fill series, and some have never been made.", "series": ["Loss of Cl from MCl2 as a radical, in the gas", "Loss of X from NX2 as a radical, in the gas", "Loss of Cl from NClₙ as a radical, in the gas"], "method": {"program": "The DFT code, in Gaussian basis sets, with all electrons and scalar relativity (X2C).", "structures": "Shapes, conformers and spins were searched with the learned potential OrbMol-v2. The lowest few of each spin were then relaxed in PBE0-D3(BJ), which also gave the harmonic vibrations. That used x2c-TZVPPall on C and H, and the energies' basis on other atoms.", "energies": "Single points on those structures, each with a search for lower electronic states, in x2c-TZVPPall (quadruple zeta from K on) with added diffuse functions, and with no counterpoise correction. Open shells are unrestricted, and so is a singlet where that lowers it. Each species has the spin that is lowest in ωB97M-V, which is the main method. ωB97M(2) is a double hybrid.", "CCSD(T)": "On restricted Hartree–Fock orbitals, in x2c-TZVPPall, plus MP2's change on going to x2c-QZVPPall with added diffuse functions. Hf to Hg instead have cc-pwCVTZ-PP and cc-pwCVQZ-PP, with core potentials. The valence is correlated, with any shells just under it, and the rest is frozen. It isn't extrapolated to a complete basis.", "thermal_terms": "An ideal gas at 1 bar, of rigid rotors with PBE0-D3(BJ)'s unscaled harmonic vibrations. The entropy of modes under about 100 cm⁻¹ is damped by Grimme's formula. Only one conformer counts, so entropies and free energies of floppy molecules are rough. All the methods share these terms, and the spin–orbit shift.", "charges_and_bond_orders": "Intrinsic charges and spin populations come from the DFT code's own form of intrinsic atomic orbitals, and bond orders are Wiberg–Mayer indices in similar orbitals.", "spin_orbit_coupling": "Only degenerate radicals' first-order lowering is counted, from their PBE0 orbitals, or for a free atom from the DFT code's built-in PBE atom."}, "check_against_measurements": "This reaction counts as unchecked, as the check had too few cases like it. On 36 measured main-group bond enthalpies (nearly all to H, halogens or alkyls, and none of them to Ga or In), ωB97M-V is off by a mean of 10 kJ/mol (3.1%), and passes the marks that were set beforehand.", "check_of_the_search": "Of 139 random reactions that were searched again, with 2.5 times the effort and other random starts, 0 of 263 species and 2 of 32 saddles came out over 4 kJ/mol lower. The largest fall in a barrier was 41 kJ/mol (13%). The reaction enthalpies moved by a mean of 0.1 kJ/mol (0.04%). That leaves out 1 whose repeat hadn't ended.", "products_less_reactants": {"enthalpy_at_298_K_kJ_per_mol": {"ωB97M-V": 193.1, "PBE0-D3(BJ)": 196.3, "r²SCAN-D4": 195.7, "ωB97M(2)": 187.0, "CCSD(T)": 183.7}, "agreement": "The 5 values agree on its sign. They span 13 kJ/mol, or 7% of ωB97M-V's.", "its_parts_kJ_per_mol": {"ωB97M-V electronic energy": 198.6, "spin–orbit shift": -3.7, "PBE0-D3(BJ) zero-point energy": -5.4, "heating to 298 K": 3.6}, "PBE0-D3(BJ)_entropy_at_298_K_J_per_mol_K": 117, "ωB97M-V_Gibbs_energy_at_1_bar_kJ_per_mol": {"298 K": 158, "500 K": 134, "700 K": 110}, "D3(BJ)_dispersion's_part_of_PBE0's_value_kJ_per_mol": 3.6}, "the_broken_bond_in_PBE0-D3(BJ)": {"ligand": "Cl", "distances_Å": {"N–Cl": 1.685}, "bond_order": 1.19, "relaxed_force_constant_N_per_m": 298, "ligand's_intrinsic_charge_e": 0.16, "ligand's_Bader_charge_e": 0.12, "electronic_energy_to_part_the_unrelaxed_fragments_kJ_per_mol": 209, "their_relaxation_afterwards_kJ_per_mol": {"the rest": -7, "the ligand": 0}}, "ceilings_on_the_rate": {"method": "A rough ceiling, as no path was searched: the equilibrium constant, times the rate at which the two products would rejoin if every collision of hard spheres 5 Å across did so, and at most kT/h. A barrier to rejoining, a change of spin or the need to line up makes the real rate lower, perhaps by powers of ten. It's the forward rate alone, in the high-pressure limit, so a small molecule at a reactor's pressure can be far slower, and a surface far faster. The rates aren't checked against measurements, and an error of 10 kJ/mol changes one 8-fold at 300 °C. The methods share their entropies, whose error can be tenfold too, and isn't in the spread.", "200 °C": {"log10_of_the_rate_per_s": {"ωB97M-V": -5.2, "PBE0-D3(BJ)": -5.6, "r²SCAN-D4": -5.5, "ωB97M(2)": -4.6, "CCSD(T)": -4.2}, "spread_across_methods_in_powers_of_ten": 1.4, "in_ωB97M-V": {"set_by": "the products' parting", "ΔH_kJ_per_mol": 194, "log10_of_the_prefactor_of_exp(−ΔH/RT)_per_s": 16.2}}, "300 °C": {"log10_of_the_rate_per_s": {"ωB97M-V": -1.5, "PBE0-D3(BJ)": -1.8, "r²SCAN-D4": -1.8, "ωB97M(2)": -1.0, "CCSD(T)": -0.7}, "spread_across_methods_in_powers_of_ten": 1.1, "in_ωB97M-V": {"set_by": "the products' parting", "ΔH_kJ_per_mol": 194, "log10_of_the_prefactor_of_exp(−ΔH/RT)_per_s": 16.2}}, "400 °C": {"log10_of_the_rate_per_s": {"ωB97M-V": 1.1, "PBE0-D3(BJ)": 0.8, "r²SCAN-D4": 0.9, "ωB97M(2)": 1.5, "CCSD(T)": 1.8}, "spread_across_methods_in_powers_of_ten": 1.0, "in_ωB97M-V": {"set_by": "the products' parting", "ΔH_kJ_per_mol": 195, "log10_of_the_prefactor_of_exp(−ΔH/RT)_per_s": 16.2}}}, "species": [{"species": "NCl2", "name": "nitrogen dichloride", "formula": "Cl2N", "spin": "doublet", "⟨S²⟩_in_ωB97M-V": 0.756, "starts_relaxed": {"by the learned potential": 8, "by DFT, until clearly higher": 3}, "in_PBE0-D3(BJ)": {"bonds_to_the_centre": [{"ligand": "Cl", "count": 2, "distances_Å": {"N–Cl": 1.685}, "bond_order": 1.19, "relaxed_force_constant_N_per_m": 298, "ligand's_intrinsic_charge_e": 0.16}], "angles_degrees": {"Cl–N–Cl": [111]}, "centre's_charge_e": {"intrinsic": -0.32, "Bader": -0.24}, "centre's_intrinsic_spin_population": 0.78, "dipole_moment_D": 0.69, "highest_filled_level_eV": -7.92, "orbital_gap_eV": 4.36, "zero_point_energy_kJ_per_mol": 10.6, "entropy_at_298_K_J_per_mol_K": 271, "strongest_harmonic_infrared_bands_[cm⁻¹,km/mol]": [[709, 3], [728, 166]], "atoms_Å": "N 0.000 0.000 0.000; Cl -0.386 0.531 1.552; Cl 1.413 -0.917 0.009"}}, {"species": "NCl", "name": "nitrogen monochloride", "formula": "ClN", "spin": "triplet", "⟨S²⟩_in_ωB97M-V": 2.01, "spins_tried": ["singlet", "triplet"], "starts_relaxed": {"by the learned potential": 18, "by DFT, until clearly higher": 2}, "in_PBE0-D3(BJ)": {"bonds_to_the_centre": [{"ligand": "Cl", "count": 1, "distances_Å": {"N–Cl": 1.604}, "bond_order": 1.53, "relaxed_force_constant_N_per_m": 438, "ligand's_intrinsic_charge_e": 0.29}], "centre's_charge_e": {"intrinsic": -0.29, "Bader": -0.2}, "centre's_intrinsic_spin_population": 1.73, "dipole_moment_D": 1.14, "highest_filled_level_eV": -8.19, "orbital_gap_eV": 5.48, "zero_point_energy_kJ_per_mol": 5.1, "entropy_at_298_K_J_per_mol_K": 224, "strongest_harmonic_infrared_bands_[cm⁻¹,km/mol]": [[860, 54]], "atoms_Å": "N 0.000 0.000 0.000; Cl -0.030 0.761 1.412"}}, {"species": "Cl", "name": "chlorine atom", "formula": "Cl", "smiles": "[Cl]", "spin": "doublet", "⟨S²⟩_in_ωB97M-V": 0.752}], "run_times": ["search over shapes, conformers and spins, with the learned potential OrbMol-v2, 2 runs (2 to 3 atoms): 10 to 11 s each on 4 vCPUs (AMD EPYC).", "PBE0-D3(BJ) relaxations and vibrations, in the DFT code, 3 runs (1 to 3 atoms): 5 to 54 s each on 4 vCPUs (AMD EPYC, Intel Xeon).", "single points in four functionals, with PBE0's charges and bond orders, in the DFT code, 3 runs (1 to 3 atoms): 7 to 14 s each on 4 vCPUs (AMD EPYC, Intel Xeon).", "CCSD(T) in a triple-zeta basis, and MP2 in a quadruple-zeta one, in the DFT code, 3 runs (1 to 3 atoms): 4 to 16 s each on 4 vCPUs (AMD EPYC).", "PBE0-D3(BJ) single points of the two unrelaxed fragments, in the DFT code (2 atoms): 7 s on 4 vCPUs (AMD EPYC)."]}